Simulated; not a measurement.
{"formula": "BaZnV2O7", "space_group": "P2_1/c", "property": "refractive index and optical absorption", "method": {"name": "r²SCAN by independent particles, moved to HSE06's gap, without excitons, local fields, phonons or spin–orbit coupling", "program": "dft", "known_error": "In our tests on 54 crystals with direct gaps over 1.2 eV, it missed the refractive index measured below the gap by 3% on average, while Abbe numbers were about a quarter too high, and absorption near the edge was often only half the measured."}, "notes": ["The onsets share the error of HSE06's gap. In our tests on 35 oxides of early transition metals to which it gave over 4 eV, HSE06's gap was always wider than the measured one, mostly an edge of absorption, by 1.0 eV on average.", "The remaining notes are on the crystal's structure and ground state.", "A crystal with this formula and space group has been made, but this one began from another, predicted structure, and needn't have the same arrangement of atoms.", "In our tests on thirteen oxides of pentavalent V, the gap in r²SCAN was from 13% narrower than the measured one to 30% wider, and more often wider."], "caution": "The crystal's structure or ground state is in some doubt; see the notes after the results.", "structure": {"cell": {"a": 5.561, "b": 15.182, "c": 8.763, "beta": 122.33}, "sites": [["Ba", "4e", 0.0689, 0.2161, 0.353], ["Zn", "4e", 0.0729, 0.5494, 0.867], ["V", "4e", 0.4161, 0.0632, 0.2135], ["V", "4e", 0.4165, 0.6323, 0.6668], ["O", "4e", 0.2185, 0.142, 0.71], ["O", "4e", 0.2397, 0.0531, 0.3217], ["O", "4e", 0.2221, 0.5534, 0.131], ["O", "4e", 0.2695, 0.7155, 0.5233], ["O", "4e", 0.3496, 0.1617, 0.1204], ["O", "4e", 0.3121, 0.5267, 0.5582], ["O", "4e", 0.2975, 0.6369, 0.8079]], "relaxed_in": "r²SCAN", "starting_structure": "a calculated one from the Alexandria database"}, "values": {"refractive_index_at_long_wavelengths": 1.99, "electronic_permittivity": 3.98, "refractive_index_at_589_nm": 2.05, "refractive_index_at_589_nm_by_polarisation": {"perpendicular to the ab plane": 1.98, "along b": 2.07, "along a": 2.09}, "birefringence_at_long_wavelengths": 0.092, "birefringence_at_589_nm": 0.106, "abbe_number": 27, "onset_of_direct_absorption_at_1_per_μm_eV": 4.85, "onset_above_band_gap_eV": 0.1, "onset_of_direct_absorption_at_10_per_μm_eV": 4.98, "direct_absorption_at_589_nm_per_μm": 0, "efficiency_of_an_ideal_solar_cell_0.5_μm_thick_by_direct_absorption_percent": 0.0}, "ground_state": {"method": "r²SCAN", "program": "dft", "energy_above_hull_meV_per_atom": 0, "magnetic_order": "none"}, "notes_on_the_results": {"notes": ["Every transition is moved up by 1.22 eV, which makes the least direct gap 4.75 eV, as in HSE06. That is also its band gap, to within 0.02 eV.", "The transition across r²SCAN's least direct gap, at Γ, is weak: its Kane energy 2|p|²/m is 0.11 eV, as a mean over polarisations. That is summed over the 2 transitions within about 0.03 eV of the lowest. The first transition at that point whose mean Kane energy is 1 eV or more lies 0.37 eV higher.", "Some polarisation reaches 1 per μm at 4.75 eV, and at 4.97 eV all of them do, a spread of 0.22 eV. The first polarisation lies nearly perpendicular to the bc plane and the last along b, 90° apart.", "Up to 12 eV, the mean ε₂, smoothed by 0.1 eV, has peaks of 5.1 at 6.0 eV and 5.4 at 7.7 eV.", "The remaining notes are on the crystal's structure and ground state.", "The crystal's relaxation moved far from the starting structure.", "Learned potentials relaxed some other structures of this formula and put them higher, and DFT didn't calculate them, so one may still be lower."]}, "run_times": {"this_property": ["HSE06 single point with band energies (44 atoms, 10 k-points, bands at 9 k-points): 57 s on 16 vCPUs (Intel Xeon).", "r²SCAN single point with independent-particle optics (44 atoms, 24 k-points, 373 bands, k·p interpolation between the k-points): 66 s on 16 vCPUs (AMD EPYC).", "r²SCAN single point with independent-particle optics (44 atoms, 24 k-points, 1 k-point for the optics, 136 empty bands): 29 s on 16 vCPUs (AMD EPYC).", "Together these used 41 vCPU-minutes."]}}